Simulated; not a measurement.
{"formula": "LaCo3O6", "space_group": "C2/m", "property": "lattice thermal conductivity", "of": {"temperature_K": 600}, "method": {"name": "the phonons' Boltzmann equation with three-phonon, four-phonon and isotope scattering, and wave-like tunnelling between branches, on forces from r²SCAN+U", "program": "The DFT code, phono3py 4.13 and FourPhonon 1.3, with our own scripts for the force constants", "known_error": "In our test of r²SCAN near 300 K on 44 crystals that are bonded in three dimensions, it lay typically 13% above single crystals' measured values and 50% above polycrystals', and one in ten was off by a factor of 2."}, "notes": ["The conductivity is a mean over directions, for the perfect lattice as it is at 0 K, whether or not that survives to this temperature.", "The force constants were fitted to the forces in 142 randomly displaced supercells, with Born charges found by perturbation theory with r²SCAN+U.", "The strongest bonds set the cubic forces' share, which says little of a loosely held atom.", "The carriers' medians are weighted by the heat that each mode carries, and that of the free path needn't be the product of the other two. These medians follow whichever modes still carry the heat, so more scattering can raise them.", "The carriers' speed along a direction is only its part that way, and the figures that name no direction are of the mean.", "Branches are counted from the lowest at each wavevector.", "The phonons' mesh has 990 wavevectors, and a listed mode's share of the heat is that of all its equivalent wavevectors together. The modes nearest Γ also stand for the longer waves that the mesh misses, so their shares, and those of the lowest frequencies, depend on the mesh.", "Tunnelling between branches is in the conductivity, and is left out of the shares of the heat and of the medians.", "The crystal is taken as perfectly ordered, and any mixing of its elements on one kind of site, as in a solid solution, would usually lower the conductivity, and greatly if their masses differ widely.", "An element's sites are numbered in the order in which the structure lists them.", "Wavevectors q are in the reciprocal axes of the conventional cell. After ≡ comes the shortest equivalent one.", "The remaining notes are on the crystal's structure and ground state.", "In a compound of low-spin Fe, Co or Ni without moments, the gap in r²SCAN+U can be too wide as well as too narrow."], "values": {"conductivity_W_per_m_K": 14, "conductivity_by_axis_W_per_m_K": {"a": 21, "b": 17, "c": 6.5}, "principal_conductivities_W_per_m_K": [5.2, 17, 21], "isotopically_pure_conductivity_W_per_m_K": 14, "conductivity_in_100_nm_grains_W_per_m_K": 12, "conductivity_by_axis_within_one_100_nm_grain_W_per_m_K": {"a": 17, "b": 14, "c": 4.4}, "frequency_below_which_heat_is_carried_in_100_nm_grains_cm-1": {"50%": 222, "90%": 364}, "percent_of_heat_by_the_lowest_three_branches_in_100_nm_grains": 24, "lattice_thermal_diffusivity_mm2_per_s": 4.4, "isochoric_heat_capacity_MJ_per_m3_K": 3.25, "heat_carriers": {"median_free_path_nm": 14, "median_speed_km_per_s": 4.1, "median_lifetime_ps": 3.2, "percent_of_heat_capacity_that_carries_half_the_heat": 5.1}, "heat_carriers_along_the_best_direction": {"median_speed_km_per_s": 3.4, "median_lifetime_ps": 3.1, "percent_of_heat_capacity_that_carries_half_the_heat": 3.6}, "heat_carriers_along_the_worst_direction": {"median_speed_km_per_s": 2.9, "median_lifetime_ps": 9.6, "percent_of_heat_capacity_that_carries_half_the_heat": 0.23}, "frequency_below_which_heat_is_carried_cm-1": {"50%": 210, "90%": 352}, "percent_of_heat_by_frequency_cm-1": {"0 to 50": 13, "50 to 100": 14, "100 to 150": 11, "150 to 200": 10, "200 to 250": 15, "250 to 300": 12, "300 to 350": 14, "350 to 400": 7, "over 400": 4}, "percent_of_heat_by_branch": {"1": 10, "2": 10, "3": 11, "4": 8, "5": 10, "6": 10, "7 to 30": 40}, "modes_that_carry_the_most_heat": [{"branch": 3, "at": "q = (1/11, 0, 0)", "equivalent_wavevectors": 2, "frequency_cm-1": 44, "speed_km_per_s": 6.8, "lifetime_ps": 40, "percent_of_heat": 1.5}, {"branch": 2, "at": "q = (1/11, 0, −1/9)", "equivalent_wavevectors": 2, "frequency_cm-1": 31, "speed_km_per_s": 4.3, "lifetime_ps": 87, "percent_of_heat": 1.5}, {"branch": 3, "at": "q = (0, 0, 1/9)", "equivalent_wavevectors": 2, "frequency_cm-1": 44, "speed_km_per_s": 6.6, "lifetime_ps": 35, "percent_of_heat": 1.3}, {"branch": 2, "at": "q = (0, 1/5, 1/9)", "equivalent_wavevectors": 4, "frequency_cm-1": 42, "speed_km_per_s": 4.1, "lifetime_ps": 29, "percent_of_heat": 0.9}, {"branch": 1, "at": "q = (1/11, 0, −1/9)", "equivalent_wavevectors": 2, "frequency_cm-1": 27, "speed_km_per_s": 3.7, "lifetime_ps": 67, "percent_of_heat": 0.8}, {"branch": 1, "at": "q = (0, 1/5, 1/9)", "equivalent_wavevectors": 4, "frequency_cm-1": 38, "speed_km_per_s": 4.3, "lifetime_ps": 24, "percent_of_heat": 0.8}, {"branch": 3, "at": "q = (0, 1/5, 0)", "equivalent_wavevectors": 2, "frequency_cm-1": 57, "speed_km_per_s": 6.5, "lifetime_ps": 16, "percent_of_heat": 0.7}, {"branch": 2, "at": "q = (1/11, 0, 0)", "equivalent_wavevectors": 2, "frequency_cm-1": 29, "speed_km_per_s": 4.4, "lifetime_ps": 40, "percent_of_heat": 0.7}], "heat_capacity_weighted_anharmonic_linewidth_percent_of_frequency": 1.3, "cubic_forces_at_classical_thermal_displacements_percent_of_harmonic": 18, "four_phonon_percent_of_heat_carrying_phonons_scattering": 6, "tunnelling_percent_of_conductivity": 3}, "structure": {"cell": {"a": 4.897, "b": 8.479, "c": 5.813, "beta": 106.19}, "sites": [["La", "2a", 0, 0, 0], ["Co", "2d", 0, 0.5, 0.5], ["Co", "4h", 0, 0.1679, 0.5], ["O", "4i", 0.2261, 0, 0.6787], ["O", "8j", 0.2262, 0.3332, 0.6801]], "relaxed_in": "r²SCAN+U (U = 2.3 eV on Co)", "starting_structure": "a guess, made by putting other elements into another crystal's structure, and relaxing or resizing it with learned potentials"}, "ground_state": {"method": "r²SCAN+U", "program": "dft", "energy_above_hull_meV_per_atom": 6, "magnetic_order": "none"}, "notes_on_the_results": {"notes": ["The direction of the lowest principal value lies 1° from the normal to a and b.", "The conductivity would be 7% higher without four-phonon scattering, and 1% lower in the relaxation-time approximation.", "Our own correction for the longest sound waves, which phono3py's mesh samples poorly, gives 5% of the conductivity.", "The grains' walls are taken to scatter every phonon. The conductivity in grains includes 0.50 W/(m K) of tunnelling, which was calculated again with the walls' scattering added to the modes' widths. The values by axis within one grain include tunnelling.", "Tunnelling isn't calculated again for the mean values without four-phonon scattering and with one isotope of each element, but is held at 0.49 W/(m K).", "By the fitted force constants, the lowest optical mode at Γ is 101 cm⁻¹, moving the atoms mostly along a, with 66% of its kinetic energy on La, 24% on Co (18% on Co2) and 11% on O; and the lowest mode of the waves that double the cell, at the zone-boundary point q = (1, 0, 0) ≡ (0, 1, 0), is 63 cm⁻¹, moving the atoms mostly along a, with 83% of its kinetic energy on La. A mode can be low because its atoms are heavy, so these shares needn't show which atom is held most loosely.", "A separate calculation of its harmonic spectrum, by frozen waves, found no imaginary mode at its own wavevectors."]}, "run_times": {"this_property": ["Drawing of randomly displaced supercells: 1 s on 4 vCPUs (AMD EPYC).", "r²SCAN+U single point, 138 runs: from 14 s (30 atoms, 2×2×2 k-mesh) to 37 s (50 atoms, 9 k-points) on 4 vCPUs (AMD EPYC), summing to 56 min.", "r²SCAN+U single point, 8 runs (50 atoms, 12 k-points): 12 to 13 s each on 16 vCPUs (AMD EPYC), summing to 1.7 min.", "r²SCAN+U DFPT permittivity and Born charges with their ground state (10 atoms, 180 k-points, further k-points of its own for the field's response): 21 s on 16 vCPUs (AMD EPYC).", "phono3py and FourPhonon, phonon Boltzmann transport with three-phonon scattering and randomly sampled four-phonon processes, after a fit of force constants to given forces (10 atoms, 990 three-phonon q-points): 5.1 min on 16 vCPUs (AMD EPYC).", "Together these used 5.7 vCPU-hours."]}}